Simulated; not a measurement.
{"molecule": "SiCl3(dmp)", "what": "The cross section and rate for the ionisation of trichloro(3-dimethylaminopropyl)silane by electrons, with its polarisability, in the gas", "formula": "C5H12Cl3NSi", "ligands": {"dmp": "3-dimethylaminopropyl"}, "about": "Each species is calculated as one molecule in vacuum, in its lowest form found. Molecules are chosen to fill series, and some have never been made.", "series": ["The ions of MCl3(dmp), in the gas", "The ions of Si(dmp)X3, in the gas", "The ions of SiCl3X, in the gas"], "method": {"structure": "The lowest form found of the neutral, a singlet, from starts that the learned potential OrbMol-v2 proposed. It was relaxed in ωB97X-D3(BJ), in PySCF.", "cross_section": "The binary-encounter-Bethe (BEB) model of Kim and Rudd (Phys. Rev. A 50, 3954), a formula with no fitted constant, on the binding and kinetic energies of Hartree–Fock orbitals from PySCF 2.15.1. Those are in def2-TZVP. The level with the largest share (99%) of the orbital that ωB97X-D3(BJ)'s ion lacks is moved to ωB97M-V's vertical ionisation energy, as is any that lies above that, and the others keep Hartree–Fock's energies, which are often too deep. The rates depend strongly on those levels, so they're rougher than the peak. It's the total over all the ions that a collision gives, but leaves out excitation followed by autoionisation. Orbitals of like energies are listed together. Atoms beyond Ne have that basis uncontracted, and SBKJC core potentials, after Huo and Kim (Chem. Phys. Lett. 319, 576). Ionisation from those cores is left out.", "on_G₀W₀'s_levels": "The same sum, on ωB97X-D3(BJ)'s orbitals in that basis, with their binding energies from PySCF's G₀W₀ (density-fitted, by analytic continuation), and with no level moved. Each estimates a band of the photoelectron spectrum, without spin–orbit coupling, though beyond about 20 eV a real band often breaks up into satellites. Levels that DFT puts deeper than 40 eV only keep DFT's energies, and are marked so. A level's make-up is Löwdin's, in the free atoms' orbitals.", "dipole_and_polarisability": "ωB97M-V without its VV10 term, in PySCF, with all electrons in x2c-TZVPPall and diffuse functions. The polarisability is the electronic part alone, from the dipole in small static fields."}, "checks_against_measurements": ["On 13 measured peak cross sections of main-group molecules (etchants, CO2 and halides of Si, Ga, Ge and Sn), BEB on Hartree–Fock's levels is off by a mean of 1.54 Å² (20.6%), and it misses the limits that were set beforehand (20% in values, 50% in their differences, and 85% of those with the right sign). Its mean signed error is -9.8%, and its largest is 3.71 Å². Its differences between related molecules are 38% off, and 10 of the 11 that are clearly not zero have the right sign. On those 13, BEB on G₀W₀'s levels is off by 22.7%, and misses the limits too. On 7 more (alcohols, oxides of nitrogen and C2H2), which are too few to judge, the two are off by 12.5% and 20.6%, or 16.1% and 19.5% with a rough value for SiMe4.", "The rates, and the cross sections away from the peak, aren't checked.", "On 240 measured photoelectron bands up to 20 eV, of 50 small closed-shell molecules with no metal (matched in order), G₀W₀ is off by a mean of 0.24 eV (1.6%) and at most 1.0 eV, which passes the limit of 3% that was set beforehand. On 58 measured first bands of closed shells, many with heavy atoms, G₀W₀ is off by a mean of 0.15 eV (1.3%) and at most 0.5 eV, which passes the limit of 3% that was set beforehand. Radicals' aren't checked.", "On 16 measured polarisabilities (of hydrides, halides, three metallocenes and OsO4), ωB97M-V is off by a mean of 0.31 Å³ (3.6%), which passes the limit of 6% that was set beforehand, as do its trends. It had no case like this one, so this counts as unchecked."], "vertical_ionisation_energy_eV": {"ωB97M-V": 8.62, "PBE0-D3(BJ)": 8.42, "r²SCAN-D4": 8.29, "B2GP-PLYP-D3(BJ)": 8.6}, "Hartree–Fock_orbitals_[binding_eV,kinetic_eV,electrons]": [[10.1, 43.3, 2, "moved to the ionisation energy"], [11.9, 28.8, 2], [12.0, 25.5, 2], [12.2, 25.5, 2], [12.5, 24.9, 2], [13.1, 26.3, 4], [13.3, 30.9, 4], [14.0, 30.5, 4], [14.3, 29.6, 2], [14.7, 26.7, 2], [15.0, 22.8, 2], [15.3, 26.2, 4], [16.0, 26.3, 2], [16.6, 26.2, 2], [17.1, 31.0, 2], [18.0, 26.6, 4], [18.7, 20.2, 2], [21.5, 35.4, 2], [23.4, 35.7, 2], [25.9, 36.4, 4], [29.0, 35.0, 2], [29.6, 15.1, 4], [30.8, 12.9, 2], [33.8, 45.6, 2], [306.1, 435.9, 10], [423.4, 601.9, 2]], "BEB_cross_section_Å²": {"10 eV": 0.215, "12 eV": 0.536, "15 eV": 2.67, "20 eV": 8.6, "30 eV": 17.4, "50 eV": 24.9, "70 eV": 26.6, "100 eV": 25.8, "200 eV": 20.3, "500 eV": 11.8, "1000 eV": 7.13}, "its_peak": {"eV": 74, "Å²": 26.6}, "BEB_rate_coefficient_for_Maxwellian_electrons_m³_per_s": {"kT = 2 eV": {"value": 4.8e-16, "with_the_methods'_highest_and_lowest_ionisation_energies": [4.8e-16, 5.4e-16]}, "kT = 3 eV": {"value": 4.2e-15, "with_the_methods'_highest_and_lowest_ionisation_energies": [4.2e-15, 4.4e-15]}, "kT = 5 eV": {"value": 3e-14, "with_the_methods'_highest_and_lowest_ionisation_energies": [3e-14, 3.1e-14]}, "kT = 10 eV": {"value": 1.7e-13, "with_the_methods'_highest_and_lowest_ionisation_energies": [1.7e-13, 1.7e-13]}}, "on_G₀W₀'s_levels": {"G₀W₀_levels_[binding_eV,kinetic_eV,electrons,make-up]": [[8.9, 44.5, 2, "63% N 2p, 20% H 1s"], [11.2, 25.9, 2, "96% Cl 3p"], [11.2, 29.3, 2, "47% Cl 3p, 36% C 2p"], [11.5, 25.9, 2, "92% Cl 3p"], [11.7, 25.2, 2, "93% Cl 3p"], [12.3, 25.7, 4, "78% Cl 3p"], [12.4, 32.0, 4, "43% C 2p, 26% Cl 3p"], [13.2, 30.9, 6, "47% C 2p, 26% H 1s"], [13.7, 27.0, 2, "39% C 2p, 28% Cl 3p"], [14.2, 25.2, 4, "48% Cl 3p, 24% C 2p"], [14.2, 25.9, 2, "37% C 2p, 31% Cl 3p"], [14.9, 26.5, 2, "54% C 2p, 23% H 1s"], [15.4, 26.5, 2, "53% C 2p, 26% H 1s"], [15.8, 31.8, 2, "53% C 2p"], [16.6, 25.5, 2, "56% C 2p, 21% H 1s"], [16.6, 28.4, 2, "49% C 2p"], [17.2, 20.2, 2, "38% Cl 3p, 21% C 2p"], [19.3, 36.2, 2, "32% H 1s, 31% C 2p"], [20.8, 36.3, 2, "31% C 2s, 28% H 1s"], [22.9, 37.4, 4, "46% C 2s, 26% H 1s"], [24.9, 15.2, 4, "84% Cl 3s"], [25.1, 35.9, 2, "56% C 2s"], [26.0, 12.8, 2, "71% Cl 3s"], [28.8, 46.1, 2, "40% N 2s, 29% C 2s"], [280.1, 435.5, 10, "99% C 1s", "DFT's"], [392.4, 601.4, 2, "100% N 1s", "DFT's"]], "BEB_cross_section_Å²": {"10 eV": 0.151, "12 eV": 0.694, "15 eV": 3.86, "20 eV": 10.9, "30 eV": 20.8, "50 eV": 28.6, "70 eV": 30.0, "100 eV": 28.9, "200 eV": 22.5, "500 eV": 13.0, "1000 eV": 7.8}, "its_peak": {"eV": 71, "Å²": 30.0}, "BEB_rate_coefficient_for_Maxwellian_electrons_m³_per_s": {"kT = 2 eV": 6e-16, "kT = 3 eV": 5.4e-15, "kT = 5 eV": 3.8e-14, "kT = 10 eV": 2.1e-13}, "agreement": "Its first level, at 8.92 eV, is 3% above ωB97M-V's vertical ionisation energy. Its peak is 13% above that on Hartree–Fock's levels, and its rate at kT = 3 eV is 28% above theirs."}, "in_ωB97M-V": {"dipole_moment_D": 3.55, "mean_polarisability_Å³": 20.0}, "atoms_in_ωB97X-D3(BJ)_Å": "Si 0.000 0.000 0.000; Cl 0.193 -1.281 -1.572; Cl -1.952 0.197 0.551; Cl 0.468 1.851 -0.776; C 1.237 -0.258 1.360; C 1.575 -1.675 1.829; C 0.368 -2.415 2.395; N -0.638 -2.652 1.364; C -0.300 -3.799 0.530; C -1.969 -2.823 1.929; H 2.146 0.241 0.985; H 0.884 0.360 2.205; H 2.012 -2.247 0.995; H 2.357 -1.621 2.604; H -0.090 -1.793 3.181; H 0.684 -3.362 2.881; H -1.015 -3.875 -0.302; H 0.701 -3.683 0.095; H -0.324 -4.748 1.106; H -2.041 -3.726 2.570; H -2.706 -2.915 1.117; H -2.239 -1.943 2.530", "run_times": ["ωB97X-D3(BJ) relaxations of a neutral species, with its vibrations, and its single points in four functionals and with spin–orbit coupling, and its ions at that structure, its Hartree–Fock orbitals and its dipole in small fields, in PySCF (22 atoms): 1,210 s on 16 vCPUs (AMD EPYC).", "ωB97X-D3(BJ) single points of a neutral and its cation, with the neutral's Hartree–Fock orbitals and G0W0 levels, in PySCF (22 atoms): 316 s on 16 vCPUs (Intel Xeon)."]}